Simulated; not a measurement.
{"formula": "Ba2AgIn2", "space_group": "C2/m", "property": "plasma frequency and Fermi velocity", "method": {"name": "r²SCAN", "program": "The DFT code and BoltzTraP2 26.3.1", "known_error": "In our tests on 28 metals, its plasma frequencies missed the measured ones by 13% in the median and were mostly too high, most of all in the magnets Fe and FeSn, at 1.7 and 2.6 times the measured."}, "notes": ["BoltzTraP2 interpolated the bands from 1440 irreducible k-points. The sums over the Fermi surface are at 300 K, without spin–orbit coupling. The plasma frequency is Drude's, unscreened. All electrons are taken to have one mean free path λ, which isn't calculated. Correlations that make electrons heavier are left out."], "values": {"plasma_frequency_eV": 2.09, "rms_fermi_velocity_1e5_m_per_s": 2.74, "resistivity_times_mean_free_path_1e-16_ohm_m2": 34.3, "lowest_plasma_frequency_eV": 1.9, "highest_plasma_frequency_eV": 2.31, "resistivity_times_mean_free_path_along_best_axis_1e-16_ohm_m2": 27.6, "resistivity_times_mean_free_path_along_worst_axis_1e-16_ohm_m2": 44.7}, "structure": {"cell": {"a": 11.84, "b": 5.256, "c": 12.519, "beta": 117.63}, "sites": [["Ba", "4i", 0.0865, 0, 0.3835], ["Ba", "4i", 0.3175, 0, 0.8335], ["Ag", "4i", 0.3724, 0, 0.1462], ["In", "4i", 0.0887, 0, 0.9418], ["In", "4i", 0.3863, 0, 0.386]], "relaxed_in": "r²SCAN", "starting_structure": "a calculated one from the Alexandria database"}, "ground_state": {"method": "r²SCAN", "program": "dft", "energy_above_hull_meV_per_atom": 64, "magnetic_order": "none"}, "notes_on_the_results": {"notes": ["The plasma frequency is 2.31 eV at 4° from the normal to the bc plane, 2.04 along b and 1.90 at 4° from c, with a root mean square of 2.09. On their own k-mesh, these sums have 0.77 states per eV and atom at the Fermi level.", "The resistivity times λ is 27.6 × 10⁻¹⁶ Ω m² at 7° from the normal to the bc plane, 34.5 along b and 44.7 at 7° from c, with a harmonic mean of 34.3."]}, "run_times": {"this_property": ["r²SCAN single point with band energies, 7 runs (10 atoms, 128 k-points): from 10 s (bands at 69 k-points) to 59 s (bands at 1,440 k-points) on 16 vCPUs, summing to 3.3 min.", "BoltzTraP2, band interpolation and Boltzmann transport, 4 runs (10 atoms, 7 bands): from 2 s (69 irreducible k-points) to 9 s (1,440 irreducible k-points) on 4 vCPUs (Intel Xeon), summing to 16 s.", "Together these used 53 vCPU-minutes."]}}